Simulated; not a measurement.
{"property": "binding of a point defect to a dislocation", "host": "ZnS", "host_structure": "zinc-blende", "dislocation": "perfect screw dislocation", "burgers_vector": "1/2⟨110⟩, 3.81 Å long", "line": "⟨110⟩", "form": "shuffle set, in the middle of a six-membered ring (rings as seen along the line)", "defect": "Al in place of Zn", "series": ["Substitutes for Zn, and its vacancy, at the perfect screw dislocation (shuffle set) in ZnS, by defect", "Al in place of Zn at the dislocations of ZnS, by dislocation"], "definition": "The defect's energy in the perfect crystal less that at its best place found at the core, each over the same cell without it, so that a positive value means attraction. The defect is defined by the atoms added and removed, and may take any shape. The main value has the Fermi level at the middle of each method's own gap, and on each side the charge that HSE06 makes stable there, among those found. The cores' own bands keep their filling.", "cell": "A periodic cell of 576 atoms, 15.2 Å long along the line, has two straight dislocations of opposite sign. Each lies 19 Å from the nearest other, and the cell was strained to cancel its mean stress, except along the line. They were begun undissociated, and the cell is too small for widely split partials. One dislocation takes the defect.", "method": "Plane-wave PAW DFT in our DFT code, at 0 K, with no vibrations or spin–orbit coupling. Every run has a cutoff of 330 eV (the middle of its fade, and below the program's default for many elements) and Gaussian smearing of 0.01 eV. r²SCAN relaxed the structures, at its own lattice. The values in HSE06 and a dielectric-dependent r²SCAN hybrid (18.4% exact exchange, which is 1/ε∞ in r²SCAN) are single points on those. Each supercell's energy follows our DFT code's search for lower electronic states, magnetic ones included. The reference is a perfect supercell of 576 atoms with the same length along the line. Forces are under 0.02 eV/Å, at the k-point (¼, ¼, ¼). Charged cells have Kumagai and Oba's correction, with r²SCAN's static permittivity (a mean of 8.5), and the two cells are aligned by the potential at the atoms farthest from the cores. A charge counts only where our own test finds its carriers bound to the defect, and not spread through the cell or along a core. A carrier that only a hybrid's own relaxation would trap is missed.", "search": "At the core the learned potential PET-MAD made 58 relaxations, from unlike sites and from random leaps. At each charge of the main search another learned potential relaxed 36 starts. DFT relaxed 18 structures: the lowest of those and some sites picked for their strain or bonding, and at other charges its own lowest and some with a bond opened. The perfect crystal was searched likewise, with 10 in DFT.", "known_errors": "This kind of calculation missed its small check against measurements. In Si, r²SCAN binds neutral O 44% and neutral B 90% more strongly than measured, and neutral Au 53% more weakly, though measurements average over sites. A weaker check of sites, mostly against images of nitride alloys, passed with 9 of 10: in eight cases in GaN, AlN and diamond (four from one experiment) r²SCAN puts the solute on the observed side of the core, as its size alone would, and in GaN it picks the dislocation that gathers more Al, but not the one that gathers more Mg. Binding energies in other hosts, and the charge levels, are unchecked. In 15 repeats, a cell with 1.8 times the atoms changed r²SCAN's binding by 0.025 eV (3%) on average, and by up to 0.08 eV (20%) for a charged dopant in GaAs. In 5, a longer line changed it by 0.016 eV (1%) on average. In 29 random cases, two searches from different seeds, one twice as wide and neither with exchanges of atoms, gave main values within 0.05 eV in 25. For a vacancy and an interstitial in SiC they differed by 0.6 and 0.7 eV (19 and 66%). In 6 cases the energy at some charge differed by over 0.1 eV, so the other charges and the levels are less sure. On 67 bindings in 14 semiconductors, r²SCAN in VASP differed by 0.024 eV (2%) on average, and at most by 0.18 eV (43%), for Cu in InP. That leaves out five in which VASP ended in another spin state, and those in which it gave no value. In 58 tests of r²SCAN, PBEsol and RPBE on small cells, these settings gave forces within 0.5% of those at 600 eV with the default cores.", "charge": {"at_the_core": 1, "in_the_perfect_crystal": 1}, "binding_energy_eV": {"r²SCAN": 0.09, "HSE06": 0.05, "dielectric-dependent r²SCAN hybrid": 0.08}, "agreement": "All find attraction. They span 0.04 eV, or 55% of their mean size.", "by_charge": {"+1": {"r²SCAN at the core": "4 S at 2.23–2.31 Å, 0.0 μB", "r²SCAN in the perfect crystal": "4 S at 2.28 Å, 0.0 μB", "binding_eV": {"r²SCAN": 0.09, "HSE06": 0.05}}, "0": {"r²SCAN at the core": "3 S + 1 Zn at 2.17–2.68 Å, 1.0 μB", "r²SCAN in the perfect crystal": "leaves electrons in a band"}, "−1": {"r²SCAN at the core": "3 S + 1 Zn at 2.22–2.40 Å, 0.0 μB", "r²SCAN in the perfect crystal": "4 S + 1 Zn at 2.33–2.65 Å, 0.0 μB, and metastable, as freeing carriers to a band gains 0.85 eV"}, "−3": {"r²SCAN at the core": "leaves electrons in a band", "r²SCAN in the perfect crystal": "leaves electrons in a band"}}, "charge_levels": {"about": "Transitions between the charges that count, in eV above the perfect crystal's valence edge, so with no shallow, hydrogen-like ones. HSE06 has only the charges that r²SCAN makes stable, or nearly so, in or near its gap, at the core or in the crystal. The core's are given only within the window in which the clean core stays neutral, as judged by the clean array's bands and by opening a bond to trap two carriers. Here it's narrowed by a deeper trap, which separate runs found by relaxing a guest's charged form without the guest.", "r²SCAN": {"crystal's_gap": 2.71, "in_the_perfect_crystal": "none found", "window": [0.12, 2.52], "at_the_core": {"+1/−1": 2.02}, "binding_eV_with_the_Fermi_level_at_the_window's_ends": [0.09, 1.09]}, "HSE06": {"crystal's_gap": 3.38, "in_the_perfect_crystal": "none found", "window": [0.43, 3.19], "at_the_core": {"+1/−1": 2.62}, "binding_eV_with_the_Fermi_level_at_the_window's_ends": [0.05, 1.19]}}, "by_place": {"about": "r²SCAN's binding at each unlike place that it relaxed, with the charge +1 there and in the perfect crystal.", "columns": ["x from the core's middle (Å)", "y", "the clean site's volume (% over the crystal's)", "nearest atoms", "binding (eV)"], "rows": [[3.5, 2.1, 0.7, "4 S at 2.23–2.31 Å", 0.09], [-3.2, 2.3, -2.5, "4 S at 2.27–2.28 Å", 0.09], [10.3, -7.1, 0.0, "4 S at 2.27–2.28 Å", 0.0, "between the dislocations"], [-4.1, -4.0, 0.9, "4 S at 2.26–2.31 Å", -0.03], [-1.9, -0.8, 0.5, "4 S at 2.20–2.39 Å", -0.06], [-5.2, -0.8, 0.4, "4 S at 2.25–2.33 Å", -0.06], [-2.0, -1.0, 0.5, "4 S at 2.20–2.38 Å", -0.24]]}, "structures_in_r²SCAN": {"about": "Of the main states. Atoms are given in Å from the guest, with z along the line, and at the core y normal to {111}. The crystal's nearest neighbours are 2.33 Å apart. A Löwdin charge depends on its basis, and suits only a comparison of the two places.", "clean_core": {"period_ang": 3.81, "in_7.62_ang_of_line": {"rings_of_3_4_5_or_7_atoms": {}, "atoms_without_their_four_usual_neighbours": {}}, "shortest_and_longest_bonds_ang": {"Zn–S": [2.28, 2.53]}, "least_and_greatest_bond_angle_deg": [91, 132]}, "at_the_core": {"ang_from_the_core's_middle": 4.1, "clean_site's_Voronoi_volume_percent_over_the_crystal's": 0.7, "clean_site's_neighbours": {"S": 4}, "electron's_potential_energy_at_the_clean_site_over_the_far_atoms'_eV": 0.01, "nearest_atoms": "4 S at 2.23–2.31 Å", "ang_off_its_site": 0.08, "host_atoms_that_moved_over_0.3_bonds": 0, "Lowdin_charge_e": 0.59, "moment_added_to_the_cell_muB": 0.0, "charge_correction_eV": 0.09, "atoms": ["Al 0.00 0.00 0.00", "S -2.06 -0.85 0.12", "S 1.09 -0.74 1.84", "S -0.05 2.29 0.25", "S 1.12 -0.71 -1.90", "Zn 1.22 -3.11 1.37", "Zn -3.36 0.07 -1.51", "Zn -1.19 3.16 -1.64", "Zn -2.04 -3.06 -0.82", "Zn 3.33 0.08 1.80", "Zn -0.07 0.03 -3.80", "Zn 2.18 3.16 0.13", "Zn -0.08 0.05 3.87", "Zn 3.35 0.09 -2.01", "Zn -1.18 3.17 2.24", "Zn 1.24 -3.10 -2.44", "S -0.95 -3.86 1.14"]}, "in_the_perfect_crystal": {"nearest_atoms": "4 S at 2.28 Å", "ang_off_its_site": 0.0, "host_atoms_that_moved_over_0.3_bonds": 0, "Lowdin_charge_e": 0.6, "moment_added_to_the_cell_muB": 0.0, "charge_correction_eV": 0.1, "atoms": ["Al 0.00 0.00 0.00", "S 0.00 2.28 0.00", "S -2.15 -0.76 0.00", "S 1.07 -0.76 -1.86", "S 1.07 -0.76 1.86", "Zn 1.09 -3.16 1.90", "Zn 1.09 -3.16 -1.90", "Zn 3.34 0.02 -1.90", "Zn -1.12 3.12 -1.94", "Zn 3.34 0.02 1.90", "Zn -3.31 0.02 -1.94", "Zn -3.31 0.02 1.94", "Zn -1.12 3.12 1.94", "Zn -0.03 0.02 -3.84", "Zn -0.03 0.02 3.84", "Zn 2.25 3.12 0.00", "Zn -2.19 -3.16 0.00"]}}, "run_times": ["r²SCAN relaxation of the host alone in the dipole's cell, with a search for lower electronic states, in our DFT code (576 atoms): 40 s on one H100.", "a search of a defect's sites and shapes, with the learned potential PET-MAD, 2 runs (576 atoms): 224 to 343 s each on 16 vCPUs (AMD EPYC, AMD EPYC 9755).", "r²SCAN relaxation of the defect in the dipole's cell, with a search for lower electronic states, in our DFT code, 18 runs (576 atoms): 38 to 127 s each on one H100.", "relaxations with a learned potential, and not DFT, 8 runs (576 atoms): 2 to 8 s each on one shared H100.", "r²SCAN relaxation of the host after the guest has left, in the dipole's cell, with a search for lower electronic states, in our DFT code, 4 runs (576 atoms): 47 to 61 s each on one H100.", "HSE06 single point of the defect in the dipole's cell, with a search for lower electronic states, in our DFT code, 2 runs (576 atoms): 89 to 102 s each on one H100.", "HSE06 single point of the host alone in the dipole's cell, with a search for lower electronic states, in our DFT code (576 atoms): 89 s on one H100.", "r²SCAN relaxation of carriers that the clean core traps, in the dipole's cell, with a search for lower electronic states, in our DFT code, 2 runs (576 atoms): 45 to 57 s each on one H100.", "dielectric-dependent r²SCAN hybrid single point of the defect in the dipole's cell, with a search for lower electronic states, in our DFT code (576 atoms): 128 s on one H100.", "dielectric-dependent r²SCAN hybrid single point of the host alone in the dipole's cell, with a search for lower electronic states, in our DFT code (576 atoms): 123 s on one H100.", "r²SCAN relaxation of the host alone in the perfect supercell, with a search for lower electronic states, in our DFT code (576 atoms): 36 s on one H100.", "r²SCAN relaxation of the defect in the perfect supercell, with a search for lower electronic states, in our DFT code, 10 runs (576 atoms): 43 to 90 s each on one H100.", "HSE06 single point of the defect in the perfect supercell, with a search for lower electronic states, in our DFT code, 2 runs (576 atoms): 89 to 92 s each on one H100.", "HSE06 single point of the host alone in the perfect supercell, with a search for lower electronic states, in our DFT code (576 atoms): 92 s on one H100.", "dielectric-dependent r²SCAN hybrid single point of the defect in the perfect supercell, with a search for lower electronic states, in our DFT code (576 atoms): 134 s on one H100.", "dielectric-dependent r²SCAN hybrid single point of the host alone in the perfect supercell, with a search for lower electronic states, in our DFT code (576 atoms): 130 s on one H100."]}